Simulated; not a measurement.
{"formula": "Ba2Co3F10", "space_group": "C2/m", "property": "altermagnetism and spin splitting", "method": {"name": "r²SCAN+U (U = 2.3 eV on Co)", "program": "dft", "known_error": "Its classing of a given order agreed with a second analysis for all 137 antiferromagnets in our tests, so it is as sure as the calculated order and structure."}, "notes": ["The remaining notes are on the crystal's structure and ground state.", "In our tests on five chlorides and bromides, the gap in r²SCAN with a U was up to 1.5 eV too narrow. We have tested no fluoride, whose gap may be several eV too narrow.", "r²SCAN+U can choose the wrong magnetic order, or give one to a crystal that really has none."], "structure": {"cell": {"a": 18.703, "b": 6.064, "c": 7.803, "beta": 111.41}, "sites": [["Ba", "4i", 0.1144, 0, 0.7189], ["Ba", "4i", 0.2197, 0, 0.3142], ["Co", "4g", 0, 0.2437, 0], ["Co", "4i", 0.3232, 0, 0.978], ["Co", "4i", 0.4248, 0, 0.5428], ["F", "4e", 0.25, 0.25, 0], ["F", "4h", 0, 0.2728, 0.5], ["F", "4i", 0.0148, 0, 0.1867], ["F", "4i", 0.2615, 0, 0.7117], ["F", "4i", 0.3637, 0, 0.2559], ["F", "4i", 0.483, 0, 0.818], ["F", "8j", 0.1127, 0.2353, 0.0302], ["F", "8j", 0.1496, 0.2581, 0.4728]], "relaxed_in": "r²SCAN+U (U = 2.3 eV on Co)", "starting_structure": "a calculated one from the Alexandria database"}, "values": {"is_altermagnet": false, "largest_spin_moment_within_a_sphere_μB": 2.63}, "ground_state": {"method": "r²SCAN+U", "program": "dft", "energy_above_hull_meV_per_atom": 0, "magnetic_order": "antiferromagnetic"}, "notes_on_the_results": {"notes": ["In the calculated order, spins are parallel out to 2.96 Å, and opposed in all of the Co3–Co3 pairs at 3.12 Å and in all of the Co1–Co2 pairs at 3.60 Å. An element's sites are numbered as they come in the structure. The real crystal's pattern can be another.", "It isn't an altermagnet, since a translation takes one spin's atoms to the other's, which makes the two spins' bands the same at every k-point. None of the orders that were searched is one."]}}